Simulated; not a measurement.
{"formula": "Ba5Ta4O15", "space_group": "P-3m1", "property": "relaxed structure and ground state", "method": {"name": "r²SCAN", "program": "ABINIT 10.8.3", "in_general": "The crystal is relaxed with density functional theory in ABINIT, a plane-wave PAW code, using r²SCAN, a meta-GGA functional, with spin. DFT starts from a learned potential's guess (PET-MAD or PET-OMat) where that lies near the starting structure, and from the starting structure too where the guess goes far. A few collinear magnetic orders are tried wherever a moment survives, and the relaxation keeps the starting symmetry unless such an order lowers it. All this is at 0 K, for perfectly ordered crystals, without zero-point energy, spin–orbit coupling, a Hubbard U or long-range dispersion forces. ABINIT's PAW files are the JTH set, which was made with PBE.", "caveats": ["With this program's PAW files, the formation energies of some oxides, nitrides and fluorides lay 0.04 to 0.07 eV per atom from another program's in tests."]}, "structure": {"cell": {"a": 5.812, "c": 11.887}, "sites": [["Ba", "1a", 0, 0, 0], ["Ba", "2d", "1/3", "2/3", 0.2107], ["Ba", "2d", "1/3", "2/3", 0.5685], ["Ta", "2c", 0, 0, 0.3132], ["Ta", "2d", "1/3", "2/3", 0.8963], ["O", "3e", 0.5, 0, 0], ["O", "6i", 0.1628, 0.8372, 0.3856], ["O", "6i", 0.1693, 0.8307, 0.8095]], "relaxed_in": "r²SCAN", "starting_structure": "a measured one from the Crystallography Open Database", "before_relaxation": {"space_group": "P-3m1", "cell": {"a": 5.789, "c": 11.82}, "sites": [["Ba", "1a", 0, 0, 0], ["Ba", "2d", "1/3", "2/3", 0.2128], ["Ba", "2d", "1/3", "2/3", 0.5696], ["Ta", "2c", 0, 0, 0.3141], ["Ta", "2d", "1/3", "2/3", 0.8971], ["O", "3e", 0.5, 0, 0], ["O", "6i", 0.1641, 0.8359, 0.3841], ["O", "6i", 0.1679, 0.8321, 0.8078]]}}, "values": {"volume_Å3_per_atom": 14.49, "density_g_per_cm3": 7.88, "formation_energy_eV_per_atom": -3.285, "band_gap_eV": 3.56, "least_direct_gap_eV": 3.59, "magnetic_order": "none"}, "measured": ["Measured at 298 K: a = 5.789 Å and c = 11.820 Å (Hojamberdiev et al., Dalton Transactions, 2016; COD 7039792). The relaxed volume is 1.4% larger. In the measured cell, the relaxed fractional coordinates put every atom within 0.03 Å of its measured place."], "notes_on_the_results": {"notes": ["Relaxed Ba₅Ta₄O₁₅: space group P-3m1, 24 atoms in the primitive cell, 14.49 Å³ per atom, 7.88 g/cm³", "Neighbours: Ba1 and Ba2 have 12 O at 2.70 to 3.01 Å [BaO₁₂ cuboctahedron]. Ba3 has 12 O (3 at 2.77, 6 at 2.96 and 3 at 3.31 Å) [BaO₁₂ anticuboctahedron]. Ta1 has 6 O (3 at 1.85 and 3 at 2.24 Å) [TaO₆ octahedron, uneven bonds, angles 82 to 100°]. Ta2 has 6 O (3 at 1.95 and 3 at 2.08 Å) [TaO₆ octahedron, angles 88 to 95°]. O1 has 2 Ta at 2.08 Å (180° apart) and 4 Ba (2 at 2.91 and 2 at 3.01 Å). O2 has 1 Ta at 1.85 Å and 4 Ba (1 at 2.70, 1 at 2.77 and 2 at 2.96 Å). O3 has 2 Ta at 1.95 and 2.24 Å (171° apart) and 4 Ba (1 at 2.83, 2 at 2.92 and 1 at 3.31 Å). The shortest Ba–Ta distance is 3.57 Å and Ba–Ba 3.73 Å.", "Formation energy: −3.285 eV per atom, from bcc Ba (space group Im-3m), bcc Ta (space group Im-3m) and O₂ molecules.", "Magnetism: no moments survive from a start with parallel spins.", "Band gap (r²SCAN): 3.56 eV, indirect, from A to Γ. At their nearest, the two edges' k-points lie 0.26 Å⁻¹ apart. The least direct gap is 3.59 eV, at A."]}, "run_times": {"this_calculation": ["ABINIT, r²SCAN single point, 2 runs (24 atoms): 7.5 min (75 k-points) and 9.0 min (36 k-points, spin-polarised, light settings) on 16 vCPUs (AMD EPYC).", "The learned potential PET-OMat, finite-difference Hessian to precondition DFT's relaxation (24 atoms): 13 s on 4 vCPUs (Intel Xeon).", "ABINIT, r²SCAN relaxation (24 atoms, 36 k-points, 2 steps): 8.8 min on 16 vCPUs (AMD EPYC).", "ABINIT, r²SCAN single point with band energies (24 atoms, 36 k-points, bands at 56 k-points): 10 min on 16 vCPUs (AMD EPYC).", "Together these used 9.5 vCPU-hours."]}}